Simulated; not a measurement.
{"formula": "Cu5Cr2O2(PO4)4", "space_group": "C2/m", "property": "magnetic ground state among collinear orders", "method": {"name": "r²SCAN+U (U = 3 eV on Cu and 1 eV on Cr)", "program": "dft", "known_error": "On oxides and halides with a U in our tests, it told rightly whether a magnet has a net moment or is an antiferromagnet in 158 of 184, missed measured ordered moments by 0.3 μB on average, and gave an order to 10 of 11 that really have none. Its competing phases and elements may have used any of our builds. Put on one zero, their energies agreed within 0.13 meV per atom in nine of ten, but about one magnetic run in fifty ended in another state."}, "notes": ["The moments are spins alone, and a site's is that within a sphere whose radius is about 0.4 of its atom's shortest bond.", "A label such as Cu1 counts that element's sites, in the structure's order.", "In our tests on ten oxides and oxychlorides of divalent Cu, the gap in r²SCAN with a U missed measured ones by 0.4 eV on average, and was from 1.0 too narrow to 0.4 too wide."], "caution": "Some of these results are doubtful; see the notes after them.", "structure": {"cell": {"a": 12.978, "b": 6.354, "c": 8.293, "beta": 112.05}, "sites": [["Cu", "2a", 0, 0, 0], ["Cu", "8j", 0.1229, 0.2431, 0.7692], ["Cr", "4i", 0.3924, 0, 0.5287], ["P", "4i", 0.1268, 0, 0.4101], ["P", "4i", 0.3432, 0, 0.904], ["O", "4i", 0.0233, 0, 0.2383], ["O", "4i", 0.2144, 0, 0.861], ["O", "4i", 0.2318, 0, 0.3713], ["O", "4i", 0.3636, 0, 0.7374], ["O", "4i", 0.4448, 0, 0.3369], ["O", "8j", 0.1116, 0.2965, 0.9927], ["O", "8j", 0.1163, 0.1922, 0.5178]], "relaxed_in": "r²SCAN+U (U = 3 eV on Cu and 1 eV on Cr)", "starting_structure": "a calculated one from the Open Quantum Materials Database"}, "values": {"magnetic_order": "ferrimagnetic", "kind_of_order_is_decided_in_this_method": false, "net_moment_μB_per_formula_unit": 1.0, "magnetisation_T": 0.037, "site_moments_μB": {"Cu1": -0.76, "Cu2": -0.71, "Cr": 2.36, "O1": -0.04, "O2": -0.08, "O5": -0.16, "O6": -0.09, "O7": -0.04}, "list_of_orders": [{"order": "the ground state's order (spins opposed in all of the Cr–Cu2 pairs at 2.91 Å, none of the Cu2–Cu2 pairs at 3.08 Å, none of the Cu1–Cu2 pairs at 3.30 Å, none of the Cu2–Cu2 pairs at 4.01 Å and none of the Cu1–Cu2 pairs at 4.83 Å)", "energy_meV_per_magnetic_atom": -25}, {"order": "spins opposed in all of the Cr–Cu2 pairs at 2.91 Å, none of the Cu2–Cu2 pairs at 3.08 Å, none of the Cu1–Cu2 pairs at 3.30 Å, all of the Cu2–Cu2 pairs at 4.01 Å and all of the Cu1–Cu2 pairs at 4.83 Å", "energy_meV_per_magnetic_atom": -25}, {"order": "spins opposed in all of the Cr–Cu2 pairs at 2.91 Å, all of the Cu2–Cu2 pairs at 3.08 Å, half of the Cu1–Cu2 pairs at 3.30 Å, half of the Cu2–Cu2 pairs at 4.01 Å and half of the Cu1–Cu2 pairs at 4.83 Å", "energy_meV_per_magnetic_atom": -25}, {"order": "parallel spins", "energy_meV_per_magnetic_atom": 0}]}, "ground_state": {"method": "r²SCAN+U", "program": "dft", "energy_above_hull_meV_per_atom": 0}, "notes_on_the_results": {"notes": ["By their coarse meshes of k-points, the list's energies can be several meV off.", "The magnetic order is undecided, since the lowest states are too close to rank with confidence. One of them has opposed spins and no net moment, and the values are for another. Spins are opposed in all of the Cr–Cu2 pairs at 2.91 Å and in none of the Cr–Cr pairs at 3.00 Å.", "This is the lowest state found from 22 collinear starts. The list's distances and energies, per Cu or Cr atom, are from rougher runs with fewer k-points, on the structure relaxed from parallel spins. With the two compared states relaxed and with the full k-points, this state lies 27 meV per Cu or Cr atom below parallel spins. The gap depends on the order: in r²SCAN+U and on the same k-points, another state, with opposed spins and no net moment, has a gap that is 0.07 eV wider. The list leaves out further states, from −22 up.", "The electrons with a U may settle in several states, and this is the lowest that a search found in this cell."]}}